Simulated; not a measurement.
{"formula": "ZnSb2O6", "space_group": "P4_2/mnm", "property": "an insulator's quasiparticle gap, as photoemission measures it", "method": {"name": "G₀W₀, starting from the crystal as relaxed in r²SCAN", "program": "dft", "settings": {"start": "HSE06"}, "as_run": ["G₀W₀ from HSE06, by the DFT code, on the structure that r²SCAN relaxed in the DFT code, with the screening's full dependence on frequency and without spin–orbit coupling or phonons. G₀W₀'s gap includes the effect of the self-energy's off-diagonal terms."], "by_quantity": ["band gap, least direct gap: G₀W₀ from HSE06"], "in_general": "One step of many-body perturbation theory corrects a starting functional's band edges for screened exchange and correlation. Excitons, phonons and spin–orbit coupling, which usually lower absorption edges, are left out. Started from r²SCAN it averaged 0.1 eV above 24 simple solids' measured gaps, and started from HSE06 0.3, scattering by 0.2. Those tests extrapolated the basis, where this calculation takes the DFT code's correction for it, and their errors needn't hold where compact d or f levels form a band edge. None of these tests had the self-energy's off-diagonal terms. The DFT code calculates the quasiparticle levels. Our own scripts extrapolate them in k-points, apply the DFT code's correction for the incomplete basis and the effect of its off-diagonal terms, interpolate the corrections onto the crystal's denser bands, and for heavy atoms may estimate spin–orbit coupling from its effect in r²SCAN."}, "caution": "Some of these results are doubtful; see the notes after them.", "structure": {"cell": {"a": 4.682, "c": 9.294}, "sites": [["Zn", "2a", 0, 0, 0], ["Sb", "4e", 0, 0, 0.3322], ["O", "4f", 0.3111, 0.3111, 0], ["O", "8j", 0.3007, 0.3007, 0.3267]], "relaxed_in": "r²SCAN", "starting_structure": "a measured one from the Crystallography Open Database"}, "values": {"band_gap_by_G₀W₀_from_HSE06_in_eV": 3.78, "least_direct_gap_by_G₀W₀_from_HSE06_in_eV": 3.78, "excess_of_the_least_direct_gap_over_the_band_gap_by_G₀W₀_from_HSE06_in_eV": 0}, "notes_on_the_results": {"notes": ["G₀W₀ from HSE06, by the DFT code, on the structure that r²SCAN relaxed in the DFT code, with the screening's full dependence on frequency and without spin–orbit coupling or phonons. G₀W₀'s gap includes the effect of the self-energy's off-diagonal terms.", "Band gap by G₀W₀: 3.78 eV, direct, at Γ. In r²SCAN the valence-band top lies elsewhere, at a point near k = (0.43, 0, 0). G₀W₀ puts the band there 0.18 eV below its own top. Here k is in the reciprocal axes of the conventional cell.", "In HSE06, G₀W₀'s two edge states lie 2.77 eV apart. With bare exact exchange in place of HSE06's exchange and correlation they would lie 11.5 eV apart, so screening and the bands' mixing together take back 7.7 eV. The quasiparticles' weights Z are 0.79 at the top and 0.85 at the bottom.", "Convergence: 32 k-points, with the screening and the empty bands cut off at 100 eV, give an unconverged 3.48 eV between the two states that form the edges once the basis is corrected, but before the bands mix. Extrapolating the mesh, from 18 and 32 points, changes that by −0.02 eV. The DFT code's own correction for the incomplete basis, taken from two further runs on that finer mesh, one without it and one with it and with the program's own choice of bands and screening cutoff, changes it by +0.30 eV. The self-energy's off-diagonal terms, which let the bands mix, are from one more run on that mesh, and change the gap by +0.02 eV. The numerical error is about ±0.25 eV, mostly from the basis. That error's share from the basis isn't measured for this crystal, but is taken as 40% of the correction, and at least 0.25 eV. That of the mixing isn't estimated, and is left out.", "Where HSE06 mixes Zn's filled 3d levels into the valence top, the off-diagonal terms can undo part of that and raise the top, though no second code has checked by how much. The weights Z, the gaps between the same states and any remark on the bands' order are for the states before they mix. The compact d levels of Zn converge very slowly with the basis in GW, so where they form a band edge, the gap rests on the DFT code's correction for that basis, and may be off by a few tenths of an eV. But its accuracy isn't established for Zn, where the error may be larger. Spin–orbit coupling changes r²SCAN's gap by under 0.02 eV.", "The self-energy's off-diagonal terms, which G₀W₀ usually leaves out, are included here. They change its band gap by +0.02 eV, and that figure may be off by an amount that isn't measured for this crystal."], "on_the_method": {"caveats": ["Where HSE06 mixes Zn's filled 3d levels into the valence top, the off-diagonal terms can undo part of that and raise the top, though no second code has checked by how much. The weights Z, the gaps between the same states and any remark on the bands' order are for the states before they mix. The compact d levels of Zn converge very slowly with the basis in GW, so where they form a band edge, the gap rests on the DFT code's correction for that basis, and may be off by a few tenths of an eV. But its accuracy isn't established for Zn, where the error may be larger.", "The self-energy's off-diagonal terms, which G₀W₀ usually leaves out, are included here. They change its band gap by +0.02 eV, and that figure may be off by an amount that isn't measured for this crystal.", "The numerical error is about ±0.25 eV, mostly from the basis. That error's share from the basis isn't measured for this crystal, but is taken as 40% of the correction, and at least 0.25 eV. That of the mixing isn't estimated, and is left out."], "uncertainty_of_the_calculation": {"band gap": "0.25 eV"}}}, "run_times": {"this_calculation": ["G₀W₀@HSE06 quasiparticle energies with their ground state (18 atoms, 18 k-points, 541 bands, 100 eV screening cutoff): 56 s on 4 vCPUs (AMD EPYC).", "G₀W₀@HSE06 quasiparticle energies with their ground state (18 atoms, 32 k-points, 541 bands, 100 eV screening cutoff): 55 s on 16 vCPUs (AMD EPYC).", "G₀W₀@HSE06 quasiparticle energies without the basis correction, with their ground state (18 atoms, 32 k-points, 541 bands, 100 eV screening cutoff): 13 min on 4 vCPUs (Intel Xeon).", "G₀W₀@HSE06 quasiparticle energies with the basis correction, with their ground state (18 atoms, 32 k-points, 361 bands, 101 eV screening cutoff): 86 s on 4 vCPUs (Intel Xeon).", "G₀W₀@HSE06 quasiparticle energies with the basis correction and off-diagonal terms, with their ground state (18 atoms, 32 k-points, 361 bands, 101 eV screening cutoff): 2.4 min on 4 vCPUs (Intel Xeon).", "r²SCAN single point with band energies, 2 runs (18 atoms, 75 k-points): 6 s (bands at 2 k-points) and 11 s (bands at 8 k-points) on 4 vCPUs.", "r²SCAN+SOC single point with band energies (18 atoms, 75 k-points, with a search for the band edges over many further k-points): 13 s on 16 vCPUs (Intel Xeon).", "Together these used 88 vCPU-minutes."]}}